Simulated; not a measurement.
{"molecule": "H3PO4", "what": "The cross section and rate for the ionisation of phosphoric acid by electrons, with its polarisability, in the gas", "formula": "H3O4P", "smiles": "OP(O)(O)=O", "about": "Each species is calculated as one molecule in vacuum, in its lowest form found. Molecules are chosen to fill series, and some have never been made.", "series": ["The ions of the phosphonic acids RPO(OH)2, in the gas"], "method": {"structure": "The lowest form found of the neutral, a singlet, from starts that the learned potential OrbMol-v2 proposed. It was relaxed in ωB97X-D3(BJ), in PySCF.", "cross_section": "The binary-encounter-Bethe (BEB) model of Kim and Rudd (Phys. Rev. A 50, 3954), a formula with no fitted constant, on the binding and kinetic energies of Hartree–Fock orbitals from PySCF 2.15.1. Those are in def2-TZVP. The level with the largest share (100%) of the orbital that ωB97X-D3(BJ)'s ion lacks is moved to ωB97M-V's vertical ionisation energy, as is any that lies above that, and the others keep Hartree–Fock's energies, which are often too deep. The rates depend strongly on those levels, so they're rougher than the peak. It's the total over all the ions that a collision gives, but leaves out excitation followed by autoionisation. Orbitals of like energies are listed together. Atoms beyond Ne have that basis uncontracted, and SBKJC core potentials, after Huo and Kim (Chem. Phys. Lett. 319, 576). Ionisation from those cores is left out.", "on_G₀W₀'s_levels": "The same sum, on ωB97X-D3(BJ)'s orbitals in that basis, with their binding energies from PySCF's G₀W₀ (density-fitted, by analytic continuation), and with no level moved. Each estimates a band of the photoelectron spectrum, without spin–orbit coupling, though beyond about 20 eV a real band often breaks up into satellites. Levels that DFT puts deeper than 40 eV only keep DFT's energies, and are marked so. A level's make-up is Löwdin's, in the free atoms' orbitals.", "dipole_and_polarisability": "ωB97M-V without its VV10 term, in PySCF, with all electrons in x2c-TZVPPall and diffuse functions. The polarisability is the electronic part alone, from the dipole in small static fields."}, "checks_against_measurements": ["On 13 measured peak cross sections of main-group molecules (etchants, CO2 and halides of Si, Ga, Ge and Sn), BEB on Hartree–Fock's levels is off by a mean of 1.54 Å² (20.6%), and it misses the limits that were set beforehand (20% in values, 50% in their differences, and 85% of those with the right sign). Its mean signed error is -9.8%, and its largest is 3.71 Å². Its differences between related molecules are 38% off, and 10 of the 11 that are clearly not zero have the right sign. On those 13, BEB on G₀W₀'s levels is off by 22.7%, and misses the limits too. On 7 more (alcohols, oxides of nitrogen and C2H2), which are too few to judge, the two are off by 12.5% and 20.6%, or 16.1% and 19.5% with a rough value for SiMe4.", "The rates, and the cross sections away from the peak, aren't checked.", "On 240 measured photoelectron bands up to 20 eV, of 50 small closed-shell molecules with no metal (matched in order), G₀W₀ is off by a mean of 0.24 eV (1.6%) and at most 1.0 eV, which passes the limit of 3% that was set beforehand. On 58 measured first bands of closed shells, many with heavy atoms, G₀W₀ is off by a mean of 0.15 eV (1.3%) and at most 0.5 eV, which passes the limit of 3% that was set beforehand. Radicals' aren't checked.", "On 16 measured polarisabilities (of hydrides, halides, three metallocenes and OsO4), ωB97M-V is off by a mean of 0.31 Å³ (3.6%), which passes the limit of 6% that was set beforehand, as do its trends. Its mean signed error is -2.2%, and its largest is 0.93 Å³. Its differences between related molecules are 11% off, and 23 of the 23 that are clearly not zero have the right sign."], "vertical_ionisation_energy_eV": {"ωB97M-V": 11.47, "PBE0-D3(BJ)": 11.29, "r²SCAN-D4": 11.11, "B2GP-PLYP-D3(BJ)": 11.58, "CCSD(T)": 11.63}, "Hartree–Fock_orbitals_[binding_eV,kinetic_eV,electrons]": [[13.0, 60.4, 4, "moved to the ionisation energy"], [14.8, 64.9, 2], [15.4, 63.1, 2], [15.9, 59.8, 4], [17.5, 56.9, 4], [18.8, 55.5, 2], [20.6, 50.5, 4], [23.9, 45.1, 2], [35.6, 71.8, 2], [38.0, 72.8, 4], [40.0, 60.4, 2], [560.2, 794.4, 8]], "BEB_cross_section_Å²": {"12 eV": 0.0658, "15 eV": 0.466, "20 eV": 1.74, "30 eV": 4.46, "50 eV": 7.3, "70 eV": 8.38, "100 eV": 8.72, "200 eV": 7.6, "500 eV": 4.79, "1000 eV": 2.99}, "its_peak": {"eV": 98, "Å²": 8.72}, "BEB_rate_coefficient_for_Maxwellian_electrons_m³_per_s": {"kT = 2 eV": {"value": 7.2e-17, "with_the_methods'_highest_and_lowest_ionisation_energies": [6.6e-17, 8.7e-17]}, "kT = 3 eV": {"value": 7.7e-16, "with_the_methods'_highest_and_lowest_ionisation_energies": [7.3e-16, 8.7e-16]}, "kT = 5 eV": {"value": 6.5e-15, "with_the_methods'_highest_and_lowest_ionisation_energies": [6.3e-15, 7e-15]}, "kT = 10 eV": {"value": 4.3e-14, "with_the_methods'_highest_and_lowest_ionisation_energies": [4.3e-14, 4.5e-14]}}, "on_G₀W₀'s_levels": {"G₀W₀_levels_[binding_eV,kinetic_eV,electrons,make-up]": [[11.7, 62.6, 4, "95% O 2p"], [13.2, 66.3, 2, "97% O 2p"], [13.8, 64.7, 2, "89% O 2p"], [14.3, 59.9, 4, "96% O 2p"], [15.8, 57.6, 4, "80% O 2p"], [16.9, 57.0, 2, "72% O 2p"], [19.3, 51.6, 4, "72% O 2p"], [22.3, 45.8, 2, "63% O 2p"], [30.3, 72.5, 2, "71% O 2s"], [33.0, 73.3, 4, "73% O 2s"], [34.7, 58.8, 2, "61% O 2s, 20% P 3s"], [523.6, 793.8, 8, "100% O 1s", "DFT's"]], "BEB_cross_section_Å²": {"12 eV": 0.0318, "15 eV": 0.573, "20 eV": 2.27, "30 eV": 5.3, "50 eV": 8.42, "70 eV": 9.52, "100 eV": 9.8, "200 eV": 8.44, "500 eV": 5.28, "1000 eV": 3.28}, "its_peak": {"eV": 94, "Å²": 9.81}, "BEB_rate_coefficient_for_Maxwellian_electrons_m³_per_s": {"kT = 2 eV": 8.2e-17, "kT = 3 eV": 9.4e-16, "kT = 5 eV": 8e-15, "kT = 10 eV": 5.2e-14}, "agreement": "Its first level, at 11.72 eV, is 2% above ωB97M-V's vertical ionisation energy. Its peak is 12% above that on Hartree–Fock's levels, and its rate at kT = 3 eV is 22% above theirs."}, "in_ωB97M-V": {"dipole_moment_D": 0.46, "mean_polarisability_Å³": 5.62}, "atoms_in_ωB97X-D3(BJ)_Å": "O 0.000 0.000 0.000; P 0.322 -1.313 0.832; O -0.788 -2.323 0.316; O 1.633 -1.855 0.119; O 0.408 -1.145 2.282; H 0.384 0.783 0.410; H -1.566 -2.315 0.884; H 2.120 -2.462 0.688", "run_times": ["ωB97X-D3(BJ) relaxations of a neutral species, with its vibrations, and its single points in four functionals and with spin–orbit coupling, and its ions at that structure, its Hartree–Fock orbitals and its dipole in small fields, in PySCF (8 atoms): 509 s on 4 vCPUs (AMD EPYC).", "ωB97X-D3(BJ) single points of a neutral and its cation, with the neutral's Hartree–Fock orbitals and G0W0 levels, in PySCF (8 atoms): 37 s on 4 vCPUs (AMD EPYC)."]}